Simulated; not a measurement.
{"property": "how strain changes a hop's barrier", "host": "bixbyite Y2O3", "formula": "Y2O3", "defect": "Ca on a site of Y paired with a vacancy of Y", "symbol": "Ca_Y–v_Y", "method": "Plane-wave PAW DFT, in a supercell of 160 sites with one k-point away from Γ, Gaussian smearing of 0.01 eV and no symmetry, at 0 K and without vibrations, dispersion or spin–orbit coupling. The starts are the lowest form and the highest saddle of the lowest path for long-range travel that a search with elastic bands had found in r²SCAN, without strain and with an older build. That path keeps the vacancy within 5.2 Å of the guest. r²SCAN relaxed the atoms to 0.005 eV/Å without strain, and to 0.01 at each strain of the series. The saddle, to twice those forces, came from a minimum-mode search that tested its curvature and order once but not its ends, and was mostly followed by relaxations across that mode and our own Newton steps along it. HSE06 and PBEsol each moved the atoms again, without strain. Each method has its own lattice and elastic constants, and its cutoff's middle is 570 eV in r²SCAN, 510 eV in HSE06 and 510 eV in PBEsol. Each relaxed cell was searched for lower electronic states. A strained one starts from the unstrained structure and magnetic order, so another form may come lower under strain. Dipoles come from the stress less the perfect supercell's, averaged over the defect's own symmetry. Charged formation energies have Kumagai and Oba's correction, with r²SCAN's static permittivity and its slope in the strain. Their dipoles take the band edge's own slope, in place of the program's estimated offset. A barrier is a plain difference of energies.", "known_error": "This kind missed its check against measurements. The main methods missed five measured migration volumes, all small, by 93% of their mean size on average. Only one was in a host with a gap, germanium, where r²SCAN has the right sign but over twice the size. No saddle's anisotropy was checked. A migration volume can depend on the supercell's size, mostly in oxides and Ge. In r²SCAN a larger supercell changed 13 of 77 migration volumes by over 10% and 0.5 Å³, with a median of 19% among those. Ten of them were among the 32 in oxides, and two among the five in Ge.", "definitions": "Strain and stress are positive in tension. The conventional cell's a lies along x and its b in the plane of x and y, and tensors are listed as xx, yy, zz, yz, xz and xy. The elastic dipole is minus the formation energy's slope in the strain, with the atoms' chemical potentials fixed. The relaxation volume is that energy's slope in the pressure, where 1 Å³ is 6.24 meV/GPa. It's the crystal's change of volume at a fixed number of sites. An atom's listed neighbours are only its nearest, and may leave out bonds that are over about a tenth longer. So these volumes and the series leave out the new site that a vacancy's atom may take elsewhere, which its formation volume and enthalpy would include. A charged defect's values depend on where its electrons go, and have the Fermi level tied to the valence band's top unless they name the conduction band. Where a strain splits either edge, dipoles and slopes take its mean. The barrier is the saddle's energy over the lowest form's, which needn't lie beside it, and leaves out the defect's formation. The migration dipole is the saddle's less the mean over the lowest form's orientations, and a positive migration volume means that pressure raises the barrier. Under biaxial strain the crystal is a film on the named plane with a free face, and under uniaxial stress a bar along the named direction with free sides, both by linear elasticity. Slopes are for the printed orientation under each equivalent plane or direction. The series takes at each sign the one that lowers the energy most, as if the defect could turn, and does so for the form and the saddle separately, so it gives the easiest copy of this hop, which needn't be enough for long-range travel. The barrier's slopes hold only while a strain splits the lowest form's orientations by less than kT.", "notes": ["The guest and the vacancy have formal charges of one sign, so the pair may not stay together.", "Another saddle on the path lay within 0.15 eV of this one, and could become the highest under strain.", "At the charge -4: In the search this pair lay above its separated parts at every Fermi level, so it isn't bound, and would last only while they can't move.", "This charge needn't be the stable one at a given Fermi level.", "The series changes the barrier by more than the margin at which the search met another form. No such rival was strained, so at the larger strains this needn't be the barrier to travel.", "In r²SCAN the correction for the charge's images gives +5 Å³ of the relaxation volume of the saddle, which is less sure for that."], "host_crystal": {"space_group": "Ia-3", "a_b_c_Å": {"r²SCAN": [10.609, 10.609, 10.609], "HSE06": [10.587, 10.587, 10.587], "PBEsol": [10.544, 10.544, 10.544]}, "volume_per_atom_Å3": {"r²SCAN": 14.93, "HSE06": 14.83, "PBEsol": 14.65}, "bulk_modulus_GPa": {"r²SCAN": 149, "HSE06": 149, "PBEsol": 149}, "elastic_constants_in_r²SCAN_GPa": {"C11": 223, "C12": 112, "C44": 75}, "band_gap_eV": {"r²SCAN": 4.67, "HSE06": 5.69, "PBEsol": 4.12}, "gap_under_pressure_meV_per_GPa": {"r²SCAN": 27.2, "HSE06": 28.9, "PBEsol": 25.6}}, "lowest_form": {"charge": -4, "net_spin_μB": 0, "structure_in_r²SCAN": {"point_group_within_0.1_Å": "1", "in_words": "One Ca has 6 O at 2.18 to 2.46 Å, and lies on a site of Y, which in the perfect crystal has 6 neighbours at a mean 2.28 Å. A site of Y, which in the perfect crystal has 6 neighbours at a mean 2.28 Å, is empty, with 6 O at 2.61 to 2.64 Å from its middle. The host's other largest moves are O by 0.37 Å, O by 0.36 Å, O by 0.36 Å and O by 0.36 Å.", "nearest_atoms_Å": ["Ca 1.32 0.00 1.49", "O 0.36 1.30 0.02", "O 2.55 -1.11 -0.13", "O -0.32 -1.45 2.41", "O 3.02 1.43 2.40", "O 0.02 1.51 2.91", "O 2.66 -1.57 2.83", "O 0.21 -1.72 -2.76", "O -2.60 -1.54 0.23", "O -3.04 -1.27 -3.02", "O -2.87 1.71 -0.22", "O -0.06 1.54 -3.22"]}, "Bader_charges_and_volumes_in_r²SCAN": "Ca +1.56 e and 12.1 Å³; the perfect host's O -1.47 e and 16.2 Å³; the perfect host's Y +2.21 e and 12.9 Å³", "elastic_dipole_eV": {"r²SCAN": [17.3, 17.8, 17.5, -3.6, 3.6, -3.6], "HSE06": [18.3, 18.9, 18.5, -3.5, 3.4, -3.6], "PBEsol": [16.8, 17.4, 17.0, -3.5, 3.4, -3.5]}, "relaxation_volume_Å3": {"r²SCAN": 18.9, "HSE06": 20.0, "PBEsol": 18.4}, "relaxation_volume_with_the_Fermi_level_at_the_conduction_band_Å3": {"r²SCAN": 1.4, "HSE06": 1.4, "PBEsol": 2.0}}, "saddle": {"charge": -4, "net_spin_μB": 0, "structure_in_r²SCAN": {"point_group_within_0.1_Å": "1", "in_words": "One Ca has 6 O at 2.18 to 2.45 Å, and lies on a site of Y, which in the perfect crystal has 6 neighbours at a mean 2.28 Å. One Y lies between the sites, with 1 O at 1.98 Å and 2 O at 2.17 to 2.27 Å. A site of Y, which in the perfect crystal has 6 neighbours at a mean 2.28 Å, is empty, with 6 O at 2.35 to 2.70 Å from its middle. A site of Y, which in the perfect crystal has 6 neighbours at a mean 2.28 Å, is empty, with 6 O at 2.30 to 2.53 Å from its middle. The host's other largest moves are O by 0.38 Å, O by 0.35 Å, O by 0.34 Å and O by 0.31 Å.", "nearest_atoms_Å": ["Ca -0.87 -1.31 -2.08", "Y 0.05 0.75 1.11", "O -0.03 0.23 -0.80", "O -1.85 0.09 1.90", "O 0.55 2.58 2.36", "O 0.30 -3.03 -1.10", "O 2.79 0.03 2.01", "O -2.08 -2.67 -3.62", "O 0.62 -0.14 -3.54", "O 0.73 2.97 -0.60", "O -2.50 -2.31 -0.59", "O 0.40 -2.22 2.07", "O -2.36 0.29 -3.17", "O -2.54 3.13 2.06", "O -2.43 2.74 -1.13", "O 3.59 -2.76 -0.69", "O 3.16 0.49 -1.12"]}, "Bader_charges_and_volumes_in_r²SCAN": "Ca +1.57 e and 11.9 Å³; Y +2.16 e and 15.4 Å³", "elastic_dipole_eV": {"r²SCAN": [12.9, 14.5, 20.9, 3.3, -0.3, 4.5], "HSE06": [14.5, 15.9, 22.4, 2.8, -0.4, 4.8], "PBEsol": [12.7, 14.2, 20.2, 3.1, -0.3, 4.3]}, "relaxation_volume_Å3": {"r²SCAN": 17.3, "HSE06": 18.9, "PBEsol": 16.9}, "relaxation_volume_with_the_Fermi_level_at_the_conduction_band_Å3": {"r²SCAN": -0.1, "HSE06": 0.4, "PBEsol": 0.6}}, "hop": {"largest_moves_between_its_ends": "Y by (1.3, -1.6, 0.7) Å", "barrier_eV": {"r²SCAN": 2.62, "HSE06": 2.68, "PBEsol": 2.54}, "migration_dipole_eV": {"r²SCAN": [-4.5, -2.9, 3.5, 3.3, -0.3, 4.5], "HSE06": [-3.9, -2.5, 3.9, 2.8, -0.4, 4.8], "PBEsol": [-4.2, -2.8, 3.3, 3.1, -0.3, 4.3]}, "migration_volume_Å3": {"r²SCAN": -1.4, "HSE06": -0.9, "PBEsol": -1.3}, "slopes_of_the_barrier": {"meV_per_%_of_biaxial_strain": {"(0 0 1)": {"r²SCAN": 109, "HSE06": 103, "PBEsol": 103}, "(0 1 0)": {"r²SCAN": -20, "HSE06": -25, "PBEsol": -19}, "(1 0 0)": {"r²SCAN": -51, "HSE06": -52, "PBEsol": -48}}, "meV_per_%_of_strain_under_uniaxial_stress": {"[1 1 0]": {"r²SCAN": -10, "HSE06": -16, "PBEsol": -11}, "[1 -1 0]": {"r²SCAN": 98, "HSE06": 99, "PBEsol": 93}, "[1 0 -1]": {"r²SCAN": -12, "HSE06": -15, "PBEsol": -11}, "[1 0 1]": {"r²SCAN": -4, "HSE06": -5, "PBEsol": -4}, "[0 1 -1]": {"r²SCAN": 19, "HSE06": 13, "PBEsol": 18}, "[0 1 1]": {"r²SCAN": -60, "HSE06": -55, "PBEsol": -57}}}, "classical_rates_with_an_assumed_prefactor_of_1e13_per_s": {"at_400_°C": {"log10_of_hops_per_s": {"r²SCAN": -6.6, "HSE06": -7.0, "PBEsol": -6.0}, "factor_at_1_GPa_of_pressure": {"r²SCAN": 1.2, "HSE06": 1.1, "PBEsol": 1.2}, "range_of_the_methods_in_decades": 1.0}}}, "agreement_of_the_methods": "Each of the defect's volumes and slopes has 3 methods. Of the 12 that aren't close to zero, they agree on every sign, and their range is a median 16% of the largest size.", "series_in_r²SCAN": {"hydrostatic_pressure": {"volume_change_%": [-1.5, 0.0, 1.5], "pressure_GPa": [2.31, 0.0, -2.16], "lowest_form": {"mean_distance_from_Ca_to_its_4_nearest_O_Å": [2.3, 2.317, 2.335], "mean_distance_from_an_empty_site_of_Y_to_its_neighbours_Å": [2.601, 2.632, 2.662]}, "saddle": {"mean_distance_from_Ca_to_its_5_nearest_O_Å": [2.315, 2.333, 2.351], "mean_distance_from_an_empty_site_of_Y_to_its_neighbours_less_any_that_has_left_its_site_Å": [2.455, 2.478, 2.499]}, "barrier_eV": [2.597, 2.621, 2.636]}, "biaxial_strain_on_(0 0 1)_unless_another_is_named": {"strain_%": [-2.0, -1.0, 0.0, 1.0, 2.0], "stress_GPa": [-4.7, -2.29, 0.0, 2.16, 4.2], "volume_change_per_unit_strain": 0.99, "lowest_form": {"plane": ["(0 1 0)", "(0 1 0)", null, "(1 0 0)", "(1 0 0)"], "mean_distance_from_Ca_to_its_4_nearest_O_Å": [2.297, 2.307, 2.317, 2.332, 2.348], "mean_distance_from_an_empty_site_of_Y_to_its_neighbours_Å": [2.596, 2.613, 2.632, 2.653, 2.674]}, "saddle": {"plane": ["(0 0 1)", "(0 0 1)", null, "(1 0 0)", "(1 0 0)"], "mean_distance_from_Ca_to_its_5_nearest_O_Å": [2.305, 2.318, 2.333, 2.348, 2.365], "mean_distance_from_an_empty_site_of_Y_to_its_neighbours_less_any_that_has_left_its_site_Å": [2.446, 2.461, 2.478, 2.49, 2.503]}, "barrier_eV": [2.388, 2.51, 2.621, 2.562, 2.471]}, "uniaxial_stress_along_[1 1 0]_unless_another_is_named": {"strain_%": [-1.0, 0.0, 1.0], "stress_GPa": [-1.81, 0.0, 1.76], "volume_change_per_unit_strain": 0.4, "lowest_form": {"direction": ["[1 0 -1]", null, "[0 1 -1]"], "mean_distance_from_Ca_to_its_4_nearest_O_Å": [2.311, 2.317, 2.323], "mean_distance_from_an_empty_site_of_Y_to_its_neighbours_Å": [2.625, 2.632, 2.642]}, "saddle": {"direction": ["[1 -1 0]", null, "[0 1 1]"], "mean_distance_from_Ca_to_its_5_nearest_O_Å": [2.331, 2.333, 2.339], "mean_distance_from_an_empty_site_of_Y_to_its_neighbours_less_any_that_has_left_its_site_Å": [2.471, 2.478, 2.479]}, "barrier_eV": [2.57, 2.621, 2.605]}}, "run_times": ["r²SCAN relaxation and search for lower states of the perfect supercell, in the DFT code (160 atoms): 117 s on 16 vCPUs (AMD EPYC).", "r²SCAN relaxation and search for lower states, in the DFT code (159 atoms): 228 s on 16 vCPUs (Intel Xeon 6975P-C).", "r²SCAN relaxations and searches for lower states under strain of the perfect supercell, in the DFT code, 8 runs (160 atoms): 215 to 550 s each on 16 vCPUs (AMD EPYC).", "r²SCAN relaxations and searches for lower states under strain, in the DFT code (159 atoms): 2,126 s on 16 vCPUs (Intel Xeon 6975P-C).", "r²SCAN saddle search and search for lower states, in the DFT code (159 atoms): 969 s on 16 vCPUs (AMD EPYC 9755).", "r²SCAN saddle searches and searches for lower states under strain, in the DFT code (159 atoms): 2,335 s on 16 vCPUs (AMD EPYC 9755).", "HSE06 relaxation and search for lower states of the perfect supercell, in the DFT code (160 atoms): 39 s on one H200.", "HSE06 relaxation and search for lower states, in the DFT code (159 atoms): 51 s on one H100.", "HSE06 saddle search and search for lower states, in the DFT code (159 atoms): 45 s on one H100.", "PBEsol relaxation and search for lower states of the perfect supercell, in the DFT code (160 atoms): 136 s on 8 vCPUs (AMD EPYC).", "PBEsol relaxation and search for lower states, in the DFT code (159 atoms): 226 s on 8 vCPUs (AMD EPYC 9755).", "PBEsol saddle search and search for lower states, in the DFT code (159 atoms): 165 s on 8 vCPUs (AMD EPYC 9755)."]}